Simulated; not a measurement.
{"formula": "MnNbRhSe4", "space_group": "Cm", "property": "magnetic ground state among collinear orders", "method": {"name": "r²SCAN", "program": "dft", "known_error": "On metals of V to Ni other than oxides and halides in our tests, it told rightly whether a magnet has a net moment or is an antiferromagnet in 82 of 96, made strong magnets' net moments 14% too large on average, and gave moments to 13 of 22 that have no magnetic order. Its competing phases and elements may have used any of our builds. Put on one zero, their energies agreed within 0.13 meV per atom in nine of ten, but about one magnetic run in fifty ended in another state."}, "notes": ["The moments are spins alone, and a site's is that within a sphere whose radius is about 0.4 of its atom's shortest bond.", "Plain r²SCAN's moments in the antiferromagnetic metals that we tested were about right where the measured ones are large, but 1 to 2 μB too high where those are about 2 μB or less. Plain r²SCAN also gives moments, small or large, to many metals that have no magnetic order.", "Without a U, r²SCAN can turn an insulating sulfide or selenide with moments into a metal, as r²SCAN did GaV₄S₈ in our tests, though most such metals had no gap in HSE06 either."], "caution": "Some of these results are doubtful; see the notes after them.", "structure": {"cell": {"a": 14.456, "b": 3.524, "c": 6.658, "beta": 121.27}, "sites": [["Mn", "2a", 0, 0, 0], ["Rh", "2a", 0.2249, 0, 0.3421], ["Nb", "2a", 0.7442, 0, 0.7038], ["Se", "2a", 0.0957, 0, 0.4897], ["Se", "2a", 0.3682, 0, 0.0306], ["Se", "2a", 0.64, 0, 1.0103], ["Se", "2a", 0.8618, 0, 0.5304]], "relaxed_in": "r²SCAN", "starting_structure": "a calculated one from the Open Quantum Materials Database"}, "values": {"magnetic_order": "antiferromagnetic", "kind_of_order_is_decided_in_this_method": true, "net_moment_μB_per_formula_unit": 0.0, "site_moments_μB": {"Mn": [4.22, -4.22]}, "list_of_orders": [{"order": "spins opposed in all of the Mn–Mn pairs at 3.53 Å, half at 6.66 Å, half at 7.04 Å and none at 7.07 Å", "energy_meV_per_magnetic_atom": -23}, {"order": "the ground state's order (spins opposed in all of the Mn–Mn pairs at 3.53 Å, all at 6.66 Å, half at 7.04 Å and none at 7.07 Å)", "energy_meV_per_magnetic_atom": -22}, {"order": "spins opposed in all of the Mn–Mn pairs at 3.53 Å, none at 6.66 Å, half at 7.04 Å and none at 7.07 Å", "energy_meV_per_magnetic_atom": -21}, {"order": "spins opposed in half of the Mn–Mn pairs at 3.53 Å, none at 6.66 Å, 1/4 at 7.04 Å and all at 7.07 Å", "energy_meV_per_magnetic_atom": -10.8}, {"order": "parallel spins", "energy_meV_per_magnetic_atom": 0}]}, "ground_state": {"method": "r²SCAN", "program": "dft", "energy_above_hull_meV_per_atom": 84}, "notes_on_the_results": {"notes": ["By their coarse meshes of k-points, the list's energies can be several meV off.", "The crystal's relaxation moved far from the starting structure.", "Spins are opposed in all of the Mn–Mn pairs at 3.52 Å. The spins form alternating (1 1 −1) layers, 3.1 Å apart.", "This is the lowest state found from eight collinear starts. The list's distances and energies, per Mn, are from rougher runs with fewer k-points, on the structure relaxed from parallel spins. With the two compared states relaxed and with the full k-points, this state lies 23 meV per Mn below parallel spins. The order that is lowest in the list ends 0.2 meV per Mn above this one. The list leaves out further states, from −2.0 up."]}}